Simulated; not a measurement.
{"formula": "Na2(OH)F", "space_group": "P2_1/m", "property": "refractive index and optical absorption", "method": {"name": "r²SCAN+rVV10 by independent particles, moved to HSE06's gap, without excitons, local fields, phonons or spin–orbit coupling", "program": "dft", "known_error": "In our tests on 54 crystals with direct gaps over 1.2 eV, it missed the refractive index measured below the gap by 3% on average, while Abbe numbers were about a quarter too high, and absorption near the edge was often only half the measured."}, "notes": ["The remaining notes are on the crystal's structure and ground state.", "The gap in r²SCAN+rVV10 is typically 20 to 30% too narrow, by our tests."], "values": {"refractive_index_at_long_wavelengths": 1.41, "electronic_permittivity": 1.98, "refractive_index_at_589_nm": 1.41, "refractive_index_at_589_nm_by_polarisation": {"along b": 1.4, "at 9° from c": 1.41, "nearly perpendicular to the bc plane": 1.43}, "birefringence_at_long_wavelengths": 0.026, "birefringence_at_589_nm": 0.025, "abbe_number": 67, "onset_of_direct_absorption_at_1_per_μm_eV": 5.72, "onset_above_band_gap_eV": 0.09, "onset_of_direct_absorption_at_10_per_μm_eV": 8.16, "direct_absorption_at_589_nm_per_μm": 0, "efficiency_of_an_ideal_solar_cell_0.5_μm_thick_by_direct_absorption_percent": 0.0}, "structure": {"cell": {"a": 5.568, "b": 3.328, "c": 6.553, "beta": 116.85}, "sites": [["Na", "2e", 0.1997, 0.25, 0.4544], ["Na", "2e", 0.2287, 0.25, 0.9601], ["O", "2e", 0.7417, 0.25, 0.2708], ["H", "2e", 0.5783, 0.25, 0.2862], ["F", "2e", 0.7611, 0.25, 0.7709]], "relaxed_in": "r²SCAN+rVV10", "starting_structure": "a calculated one from the Alexandria database"}, "ground_state": {"method": "r²SCAN+rVV10", "program": "dft", "energy_above_hull_meV_per_atom": 50, "magnetic_order": "none"}, "notes_on_the_results": {"notes": ["Every transition is moved up by 1.24 eV, which makes the least direct gap 5.63 eV, as in HSE06. That is also its band gap.", "The transition across r²SCAN+rVV10's least direct gap, at Γ, is weak: its Kane energy 2|p|²/m is 0.85 eV, as a mean over polarisations. The first transition at that point whose mean Kane energy is 1 eV or more lies 0.34 eV higher.", "Some polarisation reaches 1 per μm at 5.65 eV, and at 7.24 eV all of them do, a spread of 1.59 eV. The first polarisation lies along b and the last along a, 90° apart.", "Up to 13 eV, the mean ε₂, smoothed by 0.1 eV, has a peak of 2.0 at 12.7 eV.", "The onsets share the error of HSE06's gap. In our tests on crystals other than halides to which it gave 4 to 6 eV, HSE06 missed 14 measured band gaps by 0.4 eV on average, nearly always too narrow, and 28 edges of absorption by as much, either way."]}, "run_times": {"this_property": ["HSE06 single point with band energies (10 atoms, 48 k-points, bands at 3 k-points): 11 s on 16 vCPUs (Intel Xeon).", "r²SCAN+rVV10 single point with independent-particle optics (10 atoms, 168 k-points, 84-point k-mesh for the optics, 59 bands, k·p interpolation between the k-points): 39 s on 4 vCPUs (Intel Xeon).", "r²SCAN+rVV10 single point with independent-particle optics (10 atoms, 168 k-points, 1 k-point for the optics, 17 empty bands): 22 s on 4 vCPUs (Intel Xeon).", "Together these used 7.0 vCPU-minutes."]}}